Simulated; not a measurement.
{"formula": "AcBrCl2", "space_group": "Pm", "property": "relaxed structure and formation energy", "method": {"name": "r²SCAN+rVV10", "program": "dft", "known_error": "On compounds with a large volume per atom in our tests, it missed measured formation enthalpies by 0.06 eV per atom and volumes by 1.7% on average."}, "notes": ["A learned potential took the relaxation's first steps, and DFT finished it. No distortion of lower symmetry was looked for, except any that an order of spins or orbitals brings, so the crystal may be unstable against one.", "The values with spin–orbit coupling rest on a further run, with no atom moved. All the others leave it out.", "The hull is built from a list of measured and predicted phases of these elements, in the same method. Most of those were relaxed by a learned potential and then loosely by DFT, which in a few left the potential's cell as it was.", "A label such as Ac1 counts that element's sites, in the structure's order.", "The formation energy is relative to fcc Ac, solid Br₂ and Cl₂ molecules.", "Our list of phases has no other structure of this formula, so none was compared.", "Actinium has no stable isotope, so this crystal is radioactive.", "The gap of a halide in r²SCAN+rVV10 is typically 25 to 35% too narrow, by our tests.", "With spin–orbit coupling a gap in r²SCAN+rVV10 is usually too narrow, so it needn't be nearer the real one than the gap without."], "structure": {"cell": {"a": 7.657, "b": 4.6, "c": 7.76, "beta": 118.53}, "sites": [["Ac", "1a", 0, 0, 0], ["Ac", "1b", 0.331, 0.5, 0.6649], ["Br", "1a", 0.0221, 0, 0.416], ["Br", "1a", 0.5833, 0, 0.6062], ["Cl", "1a", 0.3641, 0, 0.9382], ["Cl", "1b", 0.2642, 0.5, 0.2416], ["Cl", "1b", 0.7424, 0.5, 0.0154], ["Cl", "1b", 0.9809, 0.5, 0.7382]], "relaxed_in": "r²SCAN+rVV10", "before_relaxation": {"source": "a guess, made by putting other elements into another crystal's structure, and relaxing or resizing it with learned potentials", "space_group": "Pm", "cell": {"a": 7.736, "b": 4.577, "c": 7.825, "beta": 118.66}, "sites": [["Ac", "1a", 0, 0, 0], ["Ac", "1b", 0.3324, 0.5, 0.667], ["Br", "1a", 0.0206, 0, 0.419], ["Br", "1a", 0.5808, 0, 0.603], ["Cl", "1a", 0.3671, 0, 0.9393], ["Cl", "1b", 0.2612, 0.5, 0.2425], ["Cl", "1b", 0.7435, 0.5, 0.0144], ["Cl", "1b", 0.9797, 0.5, 0.7386]]}}, "values": {"formation_energy_eV_per_atom": -2.771, "energy_above_hull_meV_per_atom": 2, "cohesive_energy_eV_per_atom": 4.76, "band_gap_eV": 5.08, "gap_is_direct": false, "least_direct_gap_eV": 5.09, "density_g_per_cm3": 5.23, "volume_Å3_per_atom": 30.01, "magnetic_order": "none", "formation_energy_with_spin_orbit_eV_per_atom": -2.764, "band_gap_with_spin_orbit_eV": 4.96, "least_direct_gap_with_spin_orbit_eV": 4.96, "dimensions_of_bonding": 3, "is_polar": true, "nearest_neighbours_Å": {"Ac–Cl": 2.99, "Ac–Br": 3.15}, "neighbours": {"Ac1": "7 Cl (2 at 3.03, 3 at 3.05 and 2 at 3.07 Å) and 2 Br at 3.15 and 3.19 Å", "Ac2": "5 Cl at 2.99 to 3.07 Å and 4 Br (2 at 3.17 and 2 at 3.20 Å) [AcCl₅Br₄ tricapped trigonal prism]", "Br1 and Br2": "3 Ac at 3.15 to 3.20 Å", "Cl1, Cl2 and Cl3": "3 Ac at 3.02 to 3.07 Å", "Cl4": "3 Ac (1 at 2.99 and 2 at 3.03 Å)"}, "lowest_mixture_of_other_formulas": [{"formula": "AcCl3", "space_group": "P6_3/m", "share_of_atoms": 0.667, "formation_energy_eV_per_atom": -2.962, "structure_is_from": "the Materials Project"}, {"formula": "AcBr3", "space_group": "P6_3/m", "share_of_atoms": 0.333, "formation_energy_eV_per_atom": -2.394, "structure_is_from": "the Materials Project"}], "energy_above_that_mixture_meV_per_atom": 2}, "notes_on_the_results": {"notes": ["Through its 2 Br and 7 Cl, Ac1 shares faces with 2 Ac, and edges with 6 Ac. Through its 4 Br and 5 Cl, Ac2 shares faces with 2 Ac, and edges with 6 Ac.", "The relaxed crystal is itself among the listed phases, one built by analogy with a form of PrBrCl₂.", "No moments survive from a start with parallel spins.", "The band gap is indirect, from the zone-boundary point k = (0.5, 0, −0.5) to Γ. The least direct gap lies at Γ. Here k is in the reciprocal axes of the conventional cell."]}, "run_times": {"relaxation_and_ground_state": ["The learned potential PET-MAD, first guess at the structure, which DFT may not use (8 atoms): 11 s on 4 vCPUs (AMD EPYC).", "r²SCAN+rVV10 single point, 3 runs (8 atoms): from 25 s (24 k-points) to 64 s (45 k-points, spin-polarised) on 4 vCPUs (AMD EPYC), summing to 2.3 min.", "r²SCAN+rVV10 relaxation (8 atoms, 45 k-points, 5 steps): 92 s on 4 vCPUs (AMD EPYC).", "r²SCAN+rVV10 single point with band energies (8 atoms, 45 k-points, bands at 95 k-points): 21 s on 16 vCPUs (AMD EPYC).", "r²SCAN+rVV10 single point with band energies (8 atoms, 45 k-points, bands at 17 k-points): 31 s on 4 vCPUs (AMD EPYC).", "r²SCAN+rVV10+SOC single point with band energies, 2 runs (8 atoms, 24 k-points): 27 s (bands at 11 k-points) and 2.2 min (with a search for the band edges over many further k-points) on 16 vCPUs (AMD EPYC).", "Together these used 66 vCPU-minutes."]}}